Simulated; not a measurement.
{"formula": "CsRbAs", "space_group": "Pmma", "property": "magnetic ground state among collinear orders", "method": {"name": "r²SCAN+rVV10", "program": "dft", "known_error": "On metals with no moment on V to Ni or in an f shell in our tests, it told rightly whether a magnet has a net moment or is an antiferromagnet in 4 of 7, gave moments to 7 of 18 that have no magnetic order, and made weak magnets' moments several times too large. Its competing phases and elements may have used any of our builds. Put on one zero, their energies agreed within 0.13 meV per atom in nine of ten, but about one magnetic run in fifty ended in another state."}, "notes": ["The moments are spins alone, and a site's is that within a sphere whose radius is about 0.4 of its atom's shortest bond.", "A label such as As1 counts that element's sites, in the structure's order."], "caution": "Some of these results are doubtful; see the notes after them.", "values": {"magnetic_order": "ferromagnetic", "kind_of_order_is_decided_in_this_method": false, "net_moment_μB_per_formula_unit": 0.33, "magnetisation_T": 0.03, "site_moments_μB": {"As1": 0.05, "As2": 0.15}, "spin_polarisation_at_fermi_level_percent": -97, "whole_band_gap_of_the_insulating_spin_eV": 0.33, "list_of_orders": [{"order": "parallel spins", "energy_meV_per_magnetic_atom": 0}, {"order": "no moments", "energy_meV_per_magnetic_atom": 48}]}, "structure": {"cell": {"a": 14.935, "b": 5.617, "c": 9.172}, "sites": [["Cs", "2e", 0.25, 0, 0.1194], ["Cs", "4i", 0.0428, 0, 0.7911], ["Rb", "2f", 0.25, 0.5, 0.7825], ["Rb", "4j", 0.1259, 0.5, 0.4095], ["As", "2e", 0.25, 0, 0.5313], ["As", "4j", 0.0766, 0.5, 0.039]], "relaxed_in": "r²SCAN+rVV10", "starting_structure": "a calculated one from the Alexandria database"}, "ground_state": {"method": "r²SCAN+rVV10", "program": "dft", "energy_above_hull_meV_per_atom": 48}, "notes_on_the_results": {"notes": ["By their coarse meshes of k-points, the list's energies can be several meV off.", "The polarisation is averaged over about 0.1 eV, and is negative since it favours the minority spin.", "The magnetic order is undecided, since a rougher run with opposed spins, which are slight within the atomic spheres, ended near or below parallel spins and wasn't followed up. The values are for the lowest of the other states. DFT often gives a metal weak moments that the real one lacks, so this one's may not be real.", "No state is clearly lower than this one, of those found from 18 collinear starts. The list's distances and energies, per magnetic atom, are from rougher runs with fewer k-points, on the structure relaxed from parallel spins. With the two compared states relaxed and with the full k-points, the best other state lies 46 meV per magnetic atom higher. One rougher run, whose opposed spins are slight within the atomic spheres, ended 1.4 meV per magnetic atom below parallel spins, and isn't counted among the other states. So parallel spins may lead by less or not at all. The atoms that count as magnetic here are 2/3 of the As.", "It is a half-metal, with its gap in the majority spin."]}}